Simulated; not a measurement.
{"formula": "C15H13ClO4", "space_group": "P-1", "property": "refractive index and optical absorption", "method": {"name": "r²SCAN+rVV10 by independent particles, moved to HSE06's gap, without excitons, local fields, phonons or spin–orbit coupling", "program": "dft", "known_error": "In our tests on three crystals of molecules or rare-gas atoms the refractive index was 6 to 9% too high, partly because their relaxed cells are denser than the measured ones."}, "notes": ["Local fields, which are strong in a molecule or a molecular ion, would lower the index most along its bonds, and can halve the birefringence, though they hardly changed a carbonate's.", "The onsets rest on HSE06's gap, which is too narrow in such crystals, and leave out excitons, which lower a real edge and so take back much of that error, or reverse it. In our two tests, that gap lay 0.3 and 0.4 eV above the measured edge of absorption.", "Coordinates of k are in the reciprocal axes of the conventional cell.", "The remaining notes are on the crystal's structure and ground state.", "In a crystal of molecules, the gap in r²SCAN+rVV10 was typically 35 to 45% narrower than by G₀W₀ in our tests."], "values": {"refractive_index_at_long_wavelengths": 1.81, "electronic_permittivity": 3.26, "refractive_index_at_589_nm": 1.88, "refractive_index_at_589_nm_by_polarisation": {"at 23° from a": 1.58, "at 13° from c": 1.89, "at 45° from b": 2.14}, "birefringence_at_long_wavelengths": 0.435, "birefringence_at_589_nm": 0.561, "abbe_number": 12, "onset_of_direct_absorption_at_1_per_μm_eV": 3.49, "onset_above_band_gap_eV": 0.07, "onset_of_direct_absorption_at_10_per_μm_eV": 3.55, "direct_absorption_at_589_nm_per_μm": 0, "efficiency_of_an_ideal_solar_cell_0.5_μm_thick_by_direct_absorption_percent": 1.3}, "structure": {"cell": {"a": 7.807, "b": 9.169, "c": 9.827, "alpha": 102.44, "beta": 105.3, "gamma": 105.5}, "sites": [["C", "2i", 0.0281, 0.128, 0.3529], ["C", "2i", 0.0465, 0.3067, 0.8959], ["C", "2i", 0.0972, 0.83, 0.1992], ["C", "2i", 0.1249, 0.3279, 0.0592], ["C", "2i", 0.1511, 0.4893, 0.7383], ["C", "2i", 0.156, 0.4473, 0.8685], ["C", "2i", 0.1764, 0.9588, 0.1417], ["C", "2i", 0.1895, 0.859, 0.3587], ["C", "2i", 0.2293, 0.132, 0.3798], ["C", "2i", 0.272, 0.6355, 0.7476], ["C", "2i", 0.2831, 0.4895, 0.1313], ["C", "2i", 0.2881, 0.5539, 0.0056], ["C", "2i", 0.3727, 0.2896, 0.4812], ["C", "2i", 0.3968, 0.7437, 0.8839], ["C", "2i", 0.4037, 0.7009, 0.0116], ["H", "2i", 0.001, 0.1452, 0.4572], ["H", "2i", 0.0087, 0.2241, 0.3089], ["H", "2i", 0.012, 0.3181, 0.106], ["H", "2i", 0.0515, 0.4106, 0.6321], ["H", "2i", 0.0749, 0.9834, 0.7264], ["H", "2i", 0.1742, 0.2298, 0.0746], ["H", "2i", 0.2567, 0.5684, 0.218], ["H", "2i", 0.2677, 0.6692, 0.6478], ["H", "2i", 0.3484, 0.3172, 0.5865], ["H", "2i", 0.3559, 0.3813, 0.4296], ["H", "2i", 0.4199, 0.4791, 0.1836], ["H", "2i", 0.4872, 0.8593, 0.891], ["H", "2i", 0.5151, 0.2857, 0.501], ["O", "2i", 0.1751, 0.9466, 0.0163], ["O", "2i", 0.2103, 0.7577, 0.4168], ["O", "2i", 0.2642, 0.0121, 0.446], ["O", "2i", 0.2692, 0.1048, 0.2445], ["Cl", "2i", 0.4457, 0.1665, 0.8167]], "relaxed_in": "r²SCAN+rVV10", "starting_structure": "a measured one from the Crystallography Open Database"}, "ground_state": {"method": "r²SCAN+rVV10", "program": "dft", "energy_above_hull_meV_per_atom": 211, "magnetic_order": "none"}, "notes_on_the_results": {"notes": ["Every transition is moved up by 0.71 eV, which makes the least direct gap 3.49 eV, as in HSE06. The band gap in HSE06 is 3.42 eV, and without phonons nothing is absorbed between the two.", "The transition across r²SCAN+rVV10's least direct gap, at a point near k = (0.19, 0.48, −0.44), is weak: its Kane energy 2|p|²/m is 0.12 eV, as a mean over polarisations. The first transition at that point whose mean Kane energy is 1 eV or more lies 0.22 eV higher. But absorption is strong just above that gap, so the transition across the least direct gap doesn't describe the edge.", "Some polarisation reaches 1 per μm at 3.49 eV, and at 3.72 eV all of them do, a spread of 0.23 eV. The first polarisation lies at 58° from a and the last at 27° from a, 85° apart.", "Up to 10 eV, the mean ε₂, smoothed by 0.1 eV, has peaks of 6.8 at 3.7 eV, 2.6 at 5.9 eV, 1.4 at 7.4 eV and 1.9 at 9.5 eV."]}, "run_times": {"this_property": ["HSE06 single point with band energies (66 atoms, 18 k-points, bands at 8 k-points): 49 s on 32 vCPUs (Intel Xeon).", "r²SCAN+rVV10 single point with independent-particle optics (66 atoms, 36 k-points, 258 bands, k·p interpolation between the k-points): 44 s on 16 vCPUs (Intel Xeon).", "r²SCAN+rVV10 single point with independent-particle optics (66 atoms, 36 k-points, 1 k-point for the optics, 91 empty bands): 39 s on 16 vCPUs (Intel Xeon).", "Together these used 48 vCPU-minutes."]}}